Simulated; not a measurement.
{"formula": "PbSnTe2", "space_group": "P4/mmm", "property": "surface energy and band edges", "of": {"face": "(0 0 1)", "terminations": ["SnTe, with PbTe at 3.21 Å beneath it as cut", "PbTe, with SnTe at 3.21 Å beneath it as cut"]}, "method": {"name": "r²SCAN+rVV10 on a slab, with HSE06 for the band edges that are marked so", "program": "dft", "known_error": "In our tests on ten faces, ionisation energies were on average 0.4 eV off in HSE06 and 0.8 in r²SCAN, and up to 1.1 and 1.7 too low (MgO), and seven faces' affinities 0.3 and 0.4 eV off on average, and up to 0.9 and 1.2; the surface energy is untested."}, "notes": ["The cut breaks 4.9 Pb–Te (3.21 Å) and 4.9 Sn–Te (3.21 Å) bonds per nm², for the two new faces together.", "The slab's two sides differ, so its energy and stress are their means, and any pair of numbers is in the order of the terminations.", "The slab is bare and stoichiometric. A learned potential (PET-OMat) chose its cut and starting positions, from which r²SCAN+rVV10 relaxed it, with its middle held. A reconstruction may have been missed.", "The remaining notes are on the crystal's structure and ground state.", "Without spin–orbit coupling, the gap in r²SCAN+rVV10 of a compound of Pb, Bi or Po can be far wider than the real one, as it is in PbTe and Bi₂Te₃.", "With spin–orbit coupling a gap in r²SCAN+rVV10 is usually too narrow, so it needn't be nearer the real one than the gap without."], "caution": "Some of these results are doubtful; see the notes after them.", "values": {"mean_surface_energy_J_per_m2": 0.33, "ionisation_energy_eV": [4.12, 3.62], "electron_affinity_eV": [3.98, 3.48], "ionisation_energy_hse06_eV": [4.19, 3.68], "electron_affinity_hse06_eV": [3.91, 3.4], "mean_tensile_surface_stress_averaged_over_directions_N_per_m": 0.0, "outer_atoms_move_out_from_slab_middle_A": [{"Sn": -0.19, "Te": 0.03}, {"Pb": -0.1, "Te": -0.04}]}, "structure": {"cell": {"a": 4.537, "c": 6.414}, "sites": [["Pb", "1a", 0, 0, 0], ["Sn", "1d", 0.5, 0.5, 0.5], ["Te", "1b", 0, 0, 0.5], ["Te", "1c", 0.5, 0.5, 0]], "relaxed_in": "r²SCAN+rVV10", "starting_structure": "an ordered model of a disordered alloy, made by putting other elements into a structure from the Materials Project or the Crystallography Open Database and relaxing it with the learned potential PET-OMat", "slab": {"atoms": 12, "thickness_A": 19.2, "surface_cell": {"a": 4.54, "b": 4.54, "gamma": 90.0}}}, "ground_state": {"method": "r²SCAN+rVV10", "program": "dft", "energy_above_hull_meV_per_atom": 8, "magnetic_order": "none"}, "notes_on_the_results": {"notes": ["The values leave out spin–orbit coupling, which takes the crystal's gap from 0.13 to 0.00 eV, and can move both band edges. If it inverts the bands, the real face may have states that cross the gap."]}, "run_times": {"this_property": ["The learned potential PET-OMat, first guess at the structure, which DFT may not use (4 atoms): 9 s on 4 vCPUs (AMD EPYC).", "The learned potential PET-OMat, screening and relaxations of candidate slabs, 3 runs (at most 128 atoms): from 25 s (1 face) to 1.8 min (12 faces) on 16 vCPUs, summing to 2.8 min.", "r²SCAN+rVV10 single point, 12 runs: from 7 s (4 atoms, 294 k-points) to 1.8 min (16 atoms, 28 k-points, cell with vacuum) on 4 vCPUs, summing to 4.6 min.", "r²SCAN+rVV10 single point, 6 runs (cell with vacuum): from 10 s (20 atoms, 25 k-points) to 36 s (40 atoms, 20 k-points) on 16 vCPUs (AMD EPYC), summing to 2.1 min.", "r²SCAN+rVV10 relaxation in a fixed cell (8 atoms, 25 k-points, cell with vacuum, 4 steps): 15 s on 4 vCPUs (AMD EPYC).", "r²SCAN+rVV10 relaxation in a fixed cell, 8 runs (cell with vacuum): from 11 s (12 atoms, 25 k-points, 5 steps) to 41 s (40 atoms, 12 k-points, 5 steps) on 16 vCPUs (AMD EPYC), summing to 3.6 min.", "r²SCAN+rVV10 single point with band energies, 4 runs (cell with vacuum): from 6 s (12 atoms, 49 k-points, bands at 17 k-points) to 80 s (40 atoms, 20 k-points, bands at 14 k-points) on 16 vCPUs, summing to 3.4 min.", "r²SCAN+rVV10 single point with band energies, 2 runs (4 atoms, bands at 1 k-point): 6 s (108 k-points) and 9 s (245 k-points) on 4 vCPUs.", "HSE06 single point with band energies, 4 runs (4 atoms, 108 k-points): from 12 s (bands at 1 k-point) to 16 s (bands at 4 k-points) on 16 vCPUs (AMD EPYC), summing to 52 s.", "HSE06 single point, 4 runs (cell with vacuum): from 36 s (8 atoms, 16 k-points) to 6.0 min (24 atoms, 6 k-points) on 16 vCPUs (AMD EPYC), summing to 15 min.", "Together these used 7.6 vCPU-hours.", "These runs were for 5 cuts of its faces together."]}}